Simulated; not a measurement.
{"step": "H in a bond of the channel → H on the interface's N, in a cell of charge +1", "site": "one of the stack's own N atoms", "place": "1.2 Å into the amorphous SiO₂ from interface 1, the Si face, (0001), of 4H-SiC under nitrided SiO₂", "stack": "nitrided SiO₂ on the polar faces of 4H-SiC", "series": ["a proton that crosses the interface in a stack of nitrided SiO₂ on the polar faces of 4H-SiC"], "model": "The clean cell has 283 atoms and is 11.1 × 11.1 Å in the plane. It repeats 15 Å of 4H-SiC and 12 Å of amorphous SiO₂, with no vacuum. In the plane the 4H-SiC has r²SCAN's lattice constant (a = 3.078 Å). The film is one small, fully bonded network of about 2.3 g/cm³, which stands in for the glass. It has five N atoms near interface 1, but its band edges and permittivity are taken as the pure oxide's. Interface 1 has six Si–O and five Si–N bonds to the film, with one C adatom on three Si. Interface 2 has three C–Si and three C–O bonds to the film, with eight threefold N atoms in place of C. The cell is one of 48 networks that were annealed by switching bonds under a model of springs, with three H atoms on chosen sorts of site. The learned potential PET-MAD relaxed the lowest, and r²SCAN chose among eight for a low energy, a clean gap, a small field in the channel and a usual density. The cell was aged until 47 anneals and pushes with PET-MAD proposed nothing that r²SCAN put 0.01 eV lower. r²SCAN then relaxed its atoms and its period. A real interface has many local structures, and this is only one.", "method": "Plane-wave PAW DFT in our DFT code, with waves that fade out about a cutoff of 510 eV and end at 561, the one k-point (¼, ¼, ¼) and 0.01 eV of Gaussian smearing. A model of springs sketched routes for this step, with its possible partners and the sides from which they meet. A learned potential followed those, and proposed 2 routes. The meta-GGA r²SCAN took a single point at each one's top, and relaxed the ends of the lowest 1, with all atoms free in a fixed lattice. It ran a climbing-image nudged elastic band of five inner images on 1 of them. The screened hybrid HSE06 then relaxed that route's ends and band again. The values in the double range-separated hybrid HISS are single points on HSE06's structures. A charge's periodic images are removed by this study's own solution of Komsa and Pasquarello's model for layered dielectrics. A band edge is the bulk's in the same functional, lined up by the potential in its layer. Every functional's start, top and end were solved with a search for lower electronic states. This is one step at one site of one model, and another mechanism can be lower. The energies have no vibrations, tunnelling or temperature.", "known_errors": "Against 10 measured activation energies of H₂'s reaction with dangling bonds and of the H's loss, with zero-point terms, HSE06 was 0.35 eV off on average (16% of their size). That missed our marks, but beat predicting no change between like cases. The others' mean misses were: HISS 0.36 eV (17%), r²SCAN 0.39 eV (18%). At the Si and Ge of a channel, its barriers counted from H₂ in the gas were on average 0.33 eV too low (21%), and its energies to free an H atom 0.48 eV too high (18%). Some of the measured barriers count from H₂ dissolved in the oxide, which could move that first error by 0.1 eV (6%) either way. Those are all in Si, SiGe, SiC or SiO₂, and no other material's, passivant's or step's energy was checked. In 162 cases drawn at random, a wider search from another seed found a top over 0.1 eV lower in r²SCAN for 11, by up to 1.05 eV (65% of its barrier). In 124 cases, VASP's r²SCAN barrier on the same structures differed by 0.01 eV on average (0.9%).", "conventions": "The reaction energy is the end's less the start's. Each is this route's own local minimum, with the reactants or the products side by side, and their lowest form can lie well under it. Atoms keep their numbers in the clean stack, but for added ones and the site's own H, which follow those, and z runs across the layers. Each near atom is given in one periodic image, so a bond may cross the cell's edge. An IAO charge is an atom's charge in our DFT code's intrinsic atomic orbitals. This thin cell's gap is wider than the bulk's, so it can hold a carrier on atoms that it would leave in a thick layer.", "bonds_in_HSE06": {"broken": ["C155–H284", "Si168–H284"], "formed": ["C155–Si168", "N189–H284"]}, "barrier_eV": {"HSE06": 0.4, "HISS": 0.53, "r²SCAN": 0.4}, "reverse_barrier_eV": {"HSE06": 2.24, "HISS": 2.41, "r²SCAN": 2.17}, "reaction_energy_eV": {"HSE06": -1.85, "HISS": -1.88, "r²SCAN": -1.77}, "agreement_of_the_functionals": {"spread_of_the_barrier": "0.13 eV, or 32% of HSE06's barrier", "all_give_the_reaction_energy_one_sign": true}, "paths": {"HSE06": {"distance_along_it_angstrom": [0.0, 0.4, 0.86, 1.29, 1.84, 2.37, 2.8], "uncorrected_energy_eV": [0.0, 0.05, 0.14, 0.39, -1.05, -1.79, -1.88], "lengths_angstrom": {"C155–Si168": [2.32, 2.11, 1.97, 1.95, 1.95, 1.94, 1.93], "C155–H284": [1.14, 1.13, 1.14, 1.37, 2.01, 2.53, 2.73], "Si168–H284": [1.74, 1.88, 2.19, 2.41, 2.75, 3.12, 3.33], "Si171–H284": [2.26, 2.12, 1.89, 1.77, 1.95, 2.28, 2.39], "N189–H284": [2.63, 2.35, 2.0, 1.53, 1.05, 1.03, 1.03]}}, "r²SCAN": {"distance_along_it_angstrom": [0.0, 0.44, 0.89, 1.38, 1.88, 2.46, 2.87], "uncorrected_energy_eV": [0.0, 0.05, 0.15, 0.4, -0.83, -1.71, -1.8], "lengths_angstrom": {"C155–Si168": [2.42, 2.15, 2.0, 1.96, 1.96, 1.94, 1.94], "C155–H284": [1.14, 1.14, 1.13, 1.38, 1.95, 2.53, 2.74], "Si168–H284": [1.72, 1.84, 2.13, 2.41, 2.71, 3.11, 3.33], "Si171–H284": [2.27, 2.16, 1.93, 1.76, 1.91, 2.29, 2.4], "N189–H284": [2.69, 2.42, 2.06, 1.54, 1.07, 1.03, 1.03]}}}, "hydrogen's_vibrations_in_r²SCAN": {"moving_atoms_with_all_others_held": ["H284"], "harmonic_modes_per_cm": {"start": [604, 1223, 2467], "top": ["1288i", 963, 1471], "end": [1028, 1167, 3108]}, "zero_point_energy_to_add_eV": {"barrier": {"H": -0.115, "D": -0.082}, "reverse_barrier": {"H": -0.178, "D": -0.126}, "reaction_energy": {"H": 0.063, "D": 0.044}}}, "rates": {"about": "Estimates as (kT/h) exp(−barrier/kT), with any zero-point term above, and with no entropy or tunnelling. They are for atoms that already lie as at that end, so the supply of a reactant isn't in them. A barrier under 0.15 eV has none, nor has a path with no top between its ends, or an end that is held or that lies over a dip. The isotope ratio is from the harmonic partition functions of the modes above. An error of 0.1 eV is a factor of 18 at 125 °C, and of 6 at 400 °C.", "forward at 125 °C": {"log10_per_second": {"HSE06": 9.3, "HISS": 7.7, "r²SCAN": 9.3}, "spread_in_decades": 1.6, "rate_over_that_with_D_for_every_moving_H": 2.9}, "forward at 400 °C": {"log10_per_second": {"HSE06": 11.0, "HISS": 10.0, "r²SCAN": 11.0}, "spread_in_decades": 1.0, "rate_over_that_with_D_for_every_moving_H": 2.0}, "reverse at 125 °C": {"log10_per_second": {"HSE06": -13.2, "HISS": -15.3, "r²SCAN": -12.3}, "spread_in_decades": 3.0, "rate_over_that_with_D_for_every_moving_H": 4.6}, "reverse at 400 °C": {"log10_per_second": {"HSE06": -2.3, "HISS": -3.6, "r²SCAN": -1.8}, "spread_in_decades": 1.8, "rate_over_that_with_D_for_every_moving_H": 2.5}}, "electrons_in_HSE06": {"gap of 4H-SiC, eV": 3.13, "start": {"iao_charges": {"H284": 0.2, "C155": -0.95, "Si171": 1.17, "N189": -1.11}, "localised orbitals over the valence edge of 4H-SiC": [{"eV": 3.01, "spin": "both", "filling": 0.0, "largest_shares": {"Si168": 0.13, "H284": 0.12, "C155": 0.1, "C181": 0.06}}]}, "top": {"iao_charges": {"H284": 0.32, "C155": -1.05, "Si171": 1.18, "N189": -1.05}}, "end": {"iao_charges": {"H284": 0.33, "C155": -1.04, "Si171": 1.13, "N189": -0.93}}}, "ends_in_HSE06": {"start": [{"atom": "H284", "bonds_angstrom": {"C155": 1.135, "Si168": 1.743}, "bond_angles_degrees": [105.6]}, {"atom": "C155", "bonds_angstrom": {"H284": 1.135, "Si171": 1.9, "Si173": 1.927, "Si140": 1.993}, "bond_angles_degrees": [83.9, 92.6, 109.5, 111.3, 114.3, 142.7]}, {"atom": "Si171", "bonds_angstrom": {"N189": 1.768, "C153": 1.866, "C155": 1.9, "C156": 1.9}, "bond_angles_degrees": [105.7, 107.2, 108.6, 109.8, 111.7, 113.5]}, {"atom": "N189", "bonds_angstrom": {"Si211": 1.759, "Si171": 1.768, "Si195": 1.775}, "bond_angles_degrees": [105.1, 105.3, 135.9]}], "end": [{"atom": "H284", "bonds_angstrom": {"N189": 1.033}}, {"atom": "C155", "bonds_angstrom": {"Si171": 1.855, "Si173": 1.895, "Si168": 1.934, "Si140": 1.954}, "bond_angles_degrees": [104.8, 107.2, 108.0, 109.3, 111.2, 115.8]}, {"atom": "Si171", "bonds_angstrom": {"C153": 1.846, "C155": 1.855, "C156": 1.895, "N189": 1.958}, "bond_angles_degrees": [103.3, 108.3, 110.4, 111.0, 111.6, 112.0]}, {"atom": "N189", "bonds_angstrom": {"H284": 1.033, "Si211": 1.861, "Si195": 1.872, "Si171": 1.958}, "bond_angles_degrees": [101.7, 102.8, 103.9, 105.3, 109.4, 131.3]}]}, "near_atoms_in_HSE06_angstrom": {"start": {"H284": [0.24, -0.85, -0.52], "C155": [0.28, -0.22, -1.46], "N189": [-0.95, 0.97, 0.94], "Si171": [-1.05, 0.97, -0.82], "O241": [1.98, -0.16, 0.76], "Si173": [2.07, 0.19, -0.86], "Si168": [-0.46, -2.37, -1.01], "Si195": [-0.45, 2.62, 1.38], "Si211": [-1.97, 0.43, 2.27], "C156": [-0.62, 2.67, -1.55], "C153": [-2.71, 0.4, -1.47], "C181": [-1.9, -2.63, 0.27], "O255": [0.9, 3.11, 0.63], "Si204": [2.44, -1.33, 1.82], "C161": [2.41, 1.92, -1.51], "Si140": [0.26, -0.33, -3.45], "Si178": [-2.97, -1.46, -1.02], "C152": [-1.89, -2.53, -2.06], "C154": [1.1, -3.24, -1.56], "O282": [-3.3, -0.39, 1.75], "O238": [0.0, 2.61, 2.9], "O234": [-1.43, -0.17, 3.69], "N185": [-1.85, 3.6, 0.89], "O278": [-2.56, 1.86, 2.79], "Si172": [-1.88, 3.91, -0.85], "Si138": [-2.71, 0.43, -3.43], "Si179": [-4.01, 1.75, -0.96]}, "top, those over 0.1 Å from the start": {"H284": [0.0, 0.0, 0.0], "C155": [0.22, -0.32, -1.32], "N189": [-0.89, 0.87, 0.89], "Si171": [-1.13, 0.99, -0.93], "Si168": [-0.4, -2.15, -1.01], "O238": [0.03, 2.52, 2.88]}, "end, those over 0.1 Å from the start": {"H284": [0.05, 0.37, 1.13], "C155": [0.24, -0.34, -1.5], "N189": [-0.84, 0.89, 1.0], "Si171": [-1.02, 0.91, -0.95], "O241": [1.87, -0.19, 0.77], "Si173": [1.97, 0.12, -0.89], "Si168": [-0.38, -2.12, -1.05], "Si211": [-2.03, 0.38, 2.34], "C181": [-1.85, -2.54, 0.25]}}, "run_times": ["r²SCAN relaxation in our DFT code (283 atoms): 42 s on 16 vCPUs (AMD EPYC).", "r²SCAN single point with a search for lower states in our DFT code, 4 runs (283 to 284 atoms): 96 to 203 s each on 16 vCPUs (AMD EPYC, AMD EPYC 9755, Intel Xeon, Intel Xeon 6975P-C).", "sketches of the reaction's routes from a model of springs: 3 s on 2 vCPUs (AMD EPYC).", "searches for saddles and their ends with a learned potential, and not DFT (284 atoms): 30 s on one shared H100.", "r²SCAN single point in our DFT code, 2 runs (284 atoms): 38 to 58 s each on 16 vCPUs (AMD EPYC, AMD EPYC 9755).", "r²SCAN relaxation of a reaction's end in our DFT code, 2 runs (284 atoms): 67 s each on 16 vCPUs (AMD EPYC).", "r²SCAN elastic band in our DFT code (284 atoms): 763 s on 16 vCPUs (AMD EPYC).", "HSE06 relaxation in our DFT code (283 atoms): 272 s on 16 vCPUs (AMD EPYC).", "HSE06 single point with a search for lower states in our DFT code (283 atoms): 34 s on one H100.", "HSE06 relaxation of a reaction's end in our DFT code, 2 runs (284 atoms): 297 to 398 s each on 16 vCPUs (AMD EPYC 9755, Intel Xeon 6975P-C).", "HSE06 elastic band in our DFT code (284 atoms): 1,473 s on 32 vCPUs (Intel Xeon).", "HSE06 single point with a search for lower states in our DFT code, 3 runs (284 atoms): 433 to 1,219 s each on 32 vCPUs (AMD EPYC, Intel Xeon).", "HISS single point with a search for lower states in our DFT code, 3 runs (284 atoms): 577 to 1,379 s each on 32 vCPUs (AMD EPYC, Intel Xeon).", "HISS single point with a search for lower states in our DFT code (283 atoms): 56 s on one H200.", "r²SCAN displacements of hydrogen in our DFT code, 3 runs (284 atoms): 125 to 365 s each on 16 vCPUs (AMD EPYC, Intel Xeon)."]}